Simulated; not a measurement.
{"formula": "Bi2MoO6", "space_group": "I-42m", "property": "refractive index and optical absorption", "method": {"name": "r²SCAN by independent particles, moved to HSE06's gap, without excitons, local fields, phonons or spin–orbit coupling", "program": "dft", "known_error": "In our tests on 54 crystals with direct gaps over 1.2 eV, it missed the refractive index measured below the gap by 3% on average, while Abbe numbers were about a quarter too high, and absorption near the edge was often only half the measured."}, "notes": ["If p, d or f levels of Bi form a band edge, spin–orbit coupling mixes them, which can brighten a weak or forbidden transition, though not one that parity forbids.", "The onsets share the error of HSE06's gap. In our tests on 25 oxides of early transition metals to which it gave 2 to 4 eV, HSE06 missed the measured gap, mostly an edge of absorption, by 0.4 eV on average, and was usually too wide.", "Coordinates of k are in the reciprocal axes of the conventional cell.", "The remaining notes are on the crystal's structure and ground state.", "With spin–orbit coupling a gap in r²SCAN is usually too narrow, so it needn't be nearer the real one than the gap without."], "caution": "Some of these results are doubtful; see the notes after them.", "structure": {"cell": {"a": 4.207, "c": 15.902}, "sites": [["Bi", "4e", 0, 0, 0.3195], ["Mo", "2a", 0, 0, 0], ["O", "4d", 0, 0.5, 0.25], ["O", "8i", 0.2349, 0.2349, 0.0677]], "relaxed_in": "r²SCAN", "starting_structure": "a calculated one from the Alexandria database"}, "values": {"refractive_index_at_long_wavelengths": 2.32, "electronic_permittivity": 5.39, "refractive_index_at_589_nm": 2.42, "refractive_index_at_589_nm_by_polarisation": {"across c": 2.44, "along c": 2.4}, "birefringence_at_long_wavelengths": 0.024, "birefringence_at_589_nm": 0.033, "abbe_number": 18, "onset_of_direct_absorption_at_1_per_μm_eV": 3.94, "onset_above_band_gap_eV": 0.05, "onset_of_direct_absorption_at_10_per_μm_eV": 4.17, "direct_absorption_at_589_nm_per_μm": 0, "efficiency_of_an_ideal_solar_cell_0.5_μm_thick_by_direct_absorption_percent": 0.0}, "ground_state": {"method": "r²SCAN", "program": "dft", "energy_above_hull_meV_per_atom": 116, "magnetic_order": "none"}, "notes_on_the_results": {"notes": ["Every transition is moved up by 0.69 eV, which makes the least direct gap 3.93 eV, as in HSE06. The band gap in HSE06 is 3.90 eV, and without phonons nothing is absorbed between the two.", "The transition across r²SCAN's least direct gap, at a point near k = (0.29, 0.29, 0), is weak: its Kane energy 2|p|²/m is 0.40 eV, as a mean over polarisations (0.17 across c and 0.85 along c). The first transition at that point whose mean Kane energy is 1 eV or more lies 0.48 eV higher.", "The polarisations' onsets lie close together: their spread, from where one reaches 1 per μm to where all do, is 0.08 eV.", "Up to 11 eV, the mean ε₂, smoothed by 0.1 eV, has peaks of 10 at 6.2 eV and 6.6 at 7.2 eV.", "Spin–orbit coupling, which is left out, narrows the least direct gap by 0.63 eV, and may move the onsets by as much.", "The remaining notes are on the crystal's structure and ground state.", "The crystal lies 116 meV per atom above another structure of this formula, a measured one (COD 9011351) in space group Pca2_1.", "Without spin–orbit coupling, a wide gap in r²SCAN of an oxide of Bi is typically within about 10% of the measured edge of absorption."]}, "run_times": {"this_property": ["HSE06 single point with band energies (9 atoms, 75 k-points, bands at 8 k-points): 21 s on 16 vCPUs (Intel Xeon).", "r²SCAN single point with independent-particle optics (9 atoms, 147 k-points, 75 bands, k·p interpolation between the k-points): 16 s on 4 vCPUs (AMD EPYC).", "r²SCAN single point with independent-particle optics (9 atoms, 147 k-points, 1 k-point for the optics, 21 empty bands): 6 s on 4 vCPUs (AMD EPYC).", "Together these used 7.1 vCPU-minutes."]}}